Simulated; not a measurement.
{"formula": "GeTe", "space_group": "Pnma", "property": "band gap under pressure", "method": {"name": "r²SCAN+rVV10, from cells of slightly less and more volume with the shape and atoms relaxed, at 0 K", "program": "dft", "known_error": "In our tests of r²SCAN on nine mostly stiff crystals without moments, the gap's dE/d ln V was on average 1.0 eV from the measured one and its dE/dP 7 meV per GPa, though a soft crystal's error per GPa can be many times that."}, "notes": ["Its molecules, chains or layers are only weakly bound to one another, so the modulus, and any slope per GPa, is rough.", "The slopes leave out spin–orbit coupling, which can change them."], "caution": "The crystal's structure or ground state is in some doubt; see the notes after the results.", "structure": {"cell": {"a": 11.819, "b": 4.141, "c": 4.633}, "sites": [["Ge", "4c", 0.13, 0.25, 0.0944], ["Te", "4c", 0.358, 0.25, 0.9926]], "relaxed_in": "r²SCAN+rVV10", "starting_structure": "a calculated one from the Materials Project"}, "values": {"gap_slope_with_pressure_meV_per_GPa": -220, "gap_slope_with_log_volume_eV": 4.92, "least_direct_gap_slope_with_log_volume_eV": 1.64, "hydrostatic_bulk_modulus_GPa": 22.3}, "measured": ["Measured on GeTe (R3m): bulk modulus 49.9 GPa.", "Measured on GeTe (R3m): bulk modulus 36.7 GPa (resonant ultrasound spectroscopy at room temperature)."], "ground_state": {"method": "r²SCAN+rVV10", "program": "dft", "energy_above_hull_meV_per_atom": 57, "band_gap_eV": 0.3, "band_gap_with_spin_orbit_eV": 0.26, "magnetic_order": "none"}, "notes_on_the_results": {"notes": ["With 1% less and more volume (steps of 0.01 in ln V), and the shape and atoms relaxed, the pressure changes by +0.23 and −0.22 GPa, which is a bulk modulus of 22.3 GPa. Each 1% of volume changes a by 0.40%, b by −0.01% and c by 0.60%.", "The r²SCAN+rVV10 gap changes by −49 meV when squeezed and by +49 meV when stretched, so dE/d ln V is 4.92 eV and dE/dP is −220.3 meV per GPa.", "The least direct gap changes by −16 meV when squeezed and by +17 meV when stretched, so its dE/d ln V is 1.64 eV and its dE/dP is −73.4 meV per GPa.", "The remaining notes are on the crystal's structure and ground state.", "Started from a learned potential's guess instead, DFT relaxes the crystal into another form, with space group Pnma and 26.71 Å³ per atom, which is 15 meV per atom lower.", "The crystal lies 57 meV per atom above another structure of this formula, one from Alexandria in space group R-3m.", "Another structure of this formula, one from the Materials Project in space group R3m, lies 32 meV per atom below the crystal.", "In r²SCAN+rVV10, a gap as narrow as this crystal's is often half the real one, or less."]}, "run_times": {"this_property": ["r²SCAN+rVV10 relaxation in a fixed cell, 6 runs (8 atoms, 168 k-points): from 6 s (1 step) to 51 s (5 steps) on 16 vCPUs, summing to 2.0 min.", "r²SCAN+rVV10 single point with band energies, 3 runs (8 atoms, 100 k-points): from 19 s (bands at 40 k-points) to 21 s (bands at 38 k-points) on 4 vCPUs, summing to 61 s.", "Together these used 36 vCPU-minutes."]}}